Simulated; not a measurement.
{"material": "amorphous Sn₅₅Zn₄₅ oxide", "family": "amorphous oxide semiconductors", "design": {"base": "Sn", "second": "Zn", "second_percent": 45, "third": null, "third_percent": 0, "fourth": null, "fourth_percent": 0}, "nominal_atomic_percent": {"O": 60.78, "Sn": 21.57, "Zn": 17.65}, "method": "One cell of this glass, which learned potentials quenched from the melt and DFT then relaxed. One cell's values scatter about the glass's. Springs kept the hot anions from pairing. So fast a quench leaves more disorder than a real glass has, and the composition may really crystallise or unmix. VASP then calculated the cells in r²SCAN+rVV10 at one k-point, without spin. A cell counts as relaxed if no force is over 0.15 eV/Å. A learned potential proposes how the ions follow a strain or a field, and directions in which it slides are pinned. That can leave one cell's modulus a fifth too high. The moduli are Voigt's averages, an upper bound. Neighbours are counted within 1.32 times the cation's usual distance to its three nearest anions, and their means are over the cations. The mean bond length averages each kind of bond's median. The formation energy is from the elements' crystals and molecules, whose runs had their own cutoff and k-meshes, with no correction. The electrons' responses are plain r²SCAN's. ε∞ is from our DFT code, by perturbation theory on a 3×3×3 mesh, with the cells as VASP had relaxed them. The ions' part of κ is VASP's, with Born charges from a finite field at one k-point. The spectrum is VASP's, of independent electrons on a 3×3×3 mesh, with the empty bands raised by HSE06's shift. Tauc's line is fitted where α is 30,000 to 200,000 per cm, and no gap is given where it ends well below the cells' lowest transitions. The index is at 633 nm, from our DFT code's ε∞, with that spectrum's dispersion.", "check_against_measurements": {"summary": "Against measurements on dense films and bulk glasses of oxides and oxynitrides, this method's mean error, and its root-mean-square error in a change, were: density 1% low and 5% (45 cases); Young's modulus 18% low and 21% (29 cases); index 1% high and 3% (34 cases); dielectric constant κ 3% low and 37% (76 cases); Tauc gap 13% low and 23% (31 cases, and 1 with no value). Over amorphous materials of all sorts, they were 1% high and 2% for 50 bond lengths, and 1% high and 13% for 53 coordination numbers. No formation energy or thermal conductivity was compared. Those cases had ε∞ from VASP's finite field at one k-point, so the index and κ with our DFT code's ε∞ haven't been compared with measurements.", "properties": {"density": {"bar": "met", "least_change_taken_as_resolved": "12%"}, "Young's modulus": {"bar": "missed, with an error in a change of 21% (23% among films), against a bar of 11% and 64% for predicting no change", "least_change_taken_as_resolved": "26%"}, "refractive index": {"bar": "missed, with an error in a change of 4.1% among films, against a bar of 3.5% and 19% for predicting no change", "least_change_taken_as_resolved": "7%"}, "dielectric constant κ": {"bar": "missed, with an error in a change of 37% (45% among films), against a bar of 15% and 90% for predicting no change", "least_change_taken_as_resolved": "57%"}, "mean bond length": {"bar": "missed, with an error in a change of 2.7% among films, against a bar of 2% and 22% for predicting no change", "least_change_taken_as_resolved": "4%"}, "mean coordination number": {"bar": "missed, with an error in a change of 13% (15% among films), against a bar of 10% and 69% for predicting no change", "least_change_taken_as_resolved": "17%"}}}, "atoms_in_the_cell": {"O": 62, "Sn": 22, "Zn": 18}, "density_g_per_cm3": 6.18, "youngs_modulus_gpa": 116.543, "mean_coordination": 5.225, "mean_bond_length_angstrom": 2.042, "formation_energy_ev_per_atom": -1.7, "static_dielectric_constant": 14.372, "refractive_index": 2.105, "bulk_modulus_gpa": 110.98, "shear_modulus_gpa": 43.979, "electronic_dielectric_constant": 4.206, "hse06_gap_between_levels_at_gamma_ev": 2.339, "failures": [], "structure_from_the_learned_potential": {"cubic_cell_side_angstrom": 10.881, "positions_angstrom": {"O": [[0.139, 6.545, 10.122], [5.187, 2.881, 2.392], [3.582, 10.093, 1.897], [5.777, 6.613, 6.051], [1.725, 3.094, 8.711], [8.518, 6.324, 5.769], [9.438, 1.045, 0.221], [3.723, 4.664, 7.405], [9.61, 7.678, 7.789], [8.696, 1.012, 4.607], [8.27, 3.953, 10.765], [6.077, 0.016, 2.269], [2.141, 3.559, 3.131], [5.03, 4.009, 10.745], [9.264, 10.163, 2.025], [5.062, 6.149, 9.369], [2.51, 8.553, 9.197], [7.368, 10.479, 9.815], [6.879, 4.566, 7.992], [2.499, 0.654, 7.679], [1.51, 0.104, 10.366], [4.806, 7.81, 3.516], [7.035, 8.86, 1.004], [4.069, 5.418, 2.35], [1.334, 6.27, 7.811], [0.952, 10.857, 2.355], [6.431, 5.704, 1.232], [10.012, 1.514, 7.299], [5.98, 4.479, 4.361], [0.863, 3.698, 5.898], [9.75, 7.133, 1.895], [3.302, 1.3, 3.26], [4.546, 2.222, 8.732], [0.929, 9.227, 7.15], [10.124, 9.282, 9.875], [0.251, 6.552, 5.159], [0.383, 3.826, 0.335], [10.031, 4.66, 8.318], [1.349, 6.028, 2.555], [8.286, 3.343, 5.896], [3.852, 8.07, 6.867], [4.051, 10.306, 5.295], [8.055, 2.936, 2.26], [9.659, 8.683, 4.656], [4.208, 7.897, 0.71], [4.209, 0.037, 10.285], [2.15, 8.52, 4.124], [3.934, 2.659, 5.55], [10.518, 2.138, 2.751], [6.94, 8.296, 7.782], [2.955, 5.458, 4.819], [7.587, 6.925, 3.229], [6.379, 1.04, 7.179], [8.123, 7.019, 10.076], [8.794, 10.057, 7.253], [2.931, 2.144, 0.654], [6.849, 9.351, 5.157], [2.581, 5.33, 10.669], [6.358, 1.639, 0.263], [0.831, 0.026, 4.943], [1.195, 8.736, 0.827], [9.929, 4.717, 3.672]], "Sn": [[4.435, 5.959, 0.374], [9.473, 6.706, 3.861], [8.31, 8.858, 9.098], [0.988, 4.842, 9.414], [2.952, 9.38, 0.069], [1.023, 4.842, 4.263], [10.832, 10.345, 0.577], [8.269, 8.426, 6.178], [6.591, 3.567, 1.043], [8.24, 0.98, 6.565], [2.595, 10.399, 3.764], [9.652, 2.904, 0.998], [6.982, 4.97, 6.018], [2.762, 1.518, 9.559], [10.197, 0.205, 3.601], [5.102, 8.513, 5.339], [0.583, 8.026, 8.787], [4.52, 1.122, 1.538], [7.594, 0.012, 0.925], [7.902, 7.119, 1.185], [5.029, 4.18, 8.743], [4.08, 3.756, 3.889]], "Zn": [[8.864, 3.054, 4.02], [2.536, 3.196, 6.817], [2.964, 6.928, 3.304], [10.128, 3.346, 6.881], [5.837, 6.106, 3.269], [5.377, 7.249, 7.942], [0.671, 8.546, 5.358], [8.405, 5.228, 9.288], [0.621, 0.344, 6.978], [2.03, 4.467, 1.401], [4.775, 1.065, 6.084], [5.361, 9.001, 2.049], [0.584, 6.946, 1.065], [10.35, 6.038, 6.913], [1.634, 1.885, 2.217], [5.899, 0.828, 9.23], [2.881, 9.63, 7.528], [2.966, 6.248, 6.664]]}}, "structure_relaxed_by_dft": {"cubic_cell_side_angstrom": 10.87, "positions_angstrom": {"O": [[0.138, 6.536, 10.109], [5.177, 2.882, 2.387], [3.576, 10.089, 1.899], [5.785, 6.606, 6.041], [1.71, 3.079, 8.698], [8.511, 6.318, 5.748], [9.437, 1.054, 0.217], [3.701, 4.684, 7.433], [9.597, 7.668, 7.767], [8.699, 0.993, 4.616], [8.268, 3.964, 10.769], [6.076, 0.028, 2.276], [2.132, 3.546, 3.13], [5.022, 3.995, 10.737], [9.242, 10.14, 2.007], [5.09, 6.147, 9.376], [2.512, 8.538, 9.192], [7.376, 10.477, 9.8], [6.88, 4.545, 7.982], [2.528, 0.654, 7.654], [1.508, 0.107, 10.343], [4.802, 7.81, 3.517], [7.01, 8.857, 0.984], [4.063, 5.409, 2.351], [1.325, 6.265, 7.796], [0.944, 10.819, 2.363], [6.425, 5.696, 1.234], [10.002, 1.504, 7.315], [5.979, 4.465, 4.351], [0.844, 3.702, 5.882], [9.736, 7.13, 1.875], [3.305, 1.305, 3.269], [4.539, 2.225, 8.71], [0.931, 9.222, 7.151], [10.112, 9.271, 9.864], [0.245, 6.55, 5.141], [0.382, 3.83, 0.336], [10.02, 4.654, 8.312], [1.353, 6.018, 2.545], [8.283, 3.333, 5.895], [3.854, 8.059, 6.864], [4.053, 10.299, 5.297], [8.041, 2.906, 2.265], [9.663, 8.706, 4.626], [4.198, 7.882, 0.722], [4.209, 0.039, 10.274], [2.149, 8.509, 4.115], [3.929, 2.679, 5.56], [10.498, 2.112, 2.755], [6.918, 8.312, 7.758], [2.948, 5.451, 4.813], [7.578, 6.934, 3.225], [6.371, 1.031, 7.19], [8.109, 7.023, 10.057], [8.792, 10.045, 7.233], [2.914, 2.144, 0.661], [6.856, 9.339, 5.128], [2.586, 5.315, 10.639], [6.354, 1.644, 0.256], [0.843, 0.027, 4.95], [1.192, 8.729, 0.814], [9.912, 4.712, 3.638]], "Sn": [[4.431, 5.948, 0.378], [9.468, 6.708, 3.839], [8.3, 8.853, 9.075], [0.986, 4.837, 9.398], [2.955, 9.368, 0.072], [1.015, 4.84, 4.245], [10.82, 10.341, 0.571], [8.265, 8.416, 6.161], [6.588, 3.566, 1.049], [8.229, 0.981, 6.567], [2.595, 10.394, 3.773], [9.645, 2.902, 1.009], [6.98, 4.958, 6.005], [2.763, 1.518, 9.546], [10.176, 0.144, 3.615], [5.104, 8.514, 5.34], [0.581, 8.017, 8.78], [4.514, 1.126, 1.539], [7.584, 0.019, 0.923], [7.883, 7.122, 1.176], [5.03, 4.181, 8.739], [4.073, 3.75, 3.884]], "Zn": [[8.868, 3.022, 4.019], [2.518, 3.22, 6.809], [2.964, 6.93, 3.283], [10.115, 3.334, 6.887], [5.83, 6.106, 3.274], [5.375, 7.237, 7.938], [0.684, 8.53, 5.364], [8.399, 5.231, 9.279], [0.632, 0.35, 6.971], [2.037, 4.434, 1.385], [4.71, 1.072, 6.156], [5.356, 9.002, 2.059], [0.591, 6.935, 1.06], [10.334, 6.023, 6.894], [1.616, 1.868, 2.234], [5.907, 0.83, 9.216], [2.884, 9.613, 7.523], [2.954, 6.256, 6.646]]}}, "run_times": ["melt and quench on the learned potential PET-MAD-S 1.6, 6 runs (102 atoms): 6,134 to 10,023 s each on 4 vCPUs (AMD EPYC, Intel Xeon).", "r²SCAN response to a field in our DFT code, 4 runs (102 atoms): 28 to 35 s each on one H100."]}